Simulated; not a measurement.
{"material": "La₀.₅Bi₀.₅InO₃/KTaO₃ on KTaO₃(001)", "family": "junctions of perovskite oxides", "design": {"substrate": "KTaO3", "face": "001", "first": "La0.5Bi0.5InO3", "second": "KTaO3"}, "junction": "La₀.₅Bi₀.₅InO₃/KTaO₃ on KTaO₃(001)", "structure": "perovskite", "substrate": "KTaO₃", "face": "(001)", "method": {"program": "dft", "version": "0.2.0 for most permittivities and relaxations of superlattices", "settings": "PAW at 520 eV. Each layer is relaxed in r²SCAN as a strained bulk crystal. Its band edges are those of a dielectric-dependent hybrid, which is PBE0 with its share of exact exchange set once to the inverse of the layer's electronic permittivity in r²SCAN. r²SCAN adds the shifts from a finer k-mesh and from spin–orbit coupling. The potentials at the atoms of an r²SCAN superlattice line up the two layers, whose middles are held while the interfaces relax, and the barriers are the mean of its two interfaces'."}, "check_against_measurements": {"summary": "The barrier for holes was compared with five measured junctions (Schafranek et al., 2011; Treske et al., 2015; Baniecki et al., 2017; Kim et al., 2019; Hoffmann et al., 2026), which are too few for a verdict. Two of the five are photoemission values that their authors think 0.3 and 0.4 eV too small, and two more junctions were left out since laboratories disagree. Its mean error was 0.58 eV in a value, more than the measured values' mean size of 0.34 eV, and 0.43 eV in a change between two junctions, which beats predicting no change (0.73 eV) only through one of the five. Two barriers calculated as 1.1 eV were measured as 0.16 and 0.30 eV, and one calculated as −0.54 eV as 0.15 eV. HSE06, which hadn't been chosen beforehand, did better on the same five, with 0.37 eV in a value and 0.16 eV in a change. The barrier for electrons did worse than predicting no change, with a mean error of 1.2 eV on six junctions, whose values were derived from valence offsets and gaps, or from tunnelling fits that their authors call underestimates (Kim et al., 2017 and 2019; Cho et al., 2021). Alloys and the gaps are unchecked.", "properties": {"barrier for holes": {"bar": "missed, with too few cases, an error in a change of 0.43 eV, against a bar of 0.35 and 0.73 for predicting no change, and an error in a value of 0.58 eV, against a bar of 0.17", "least_change_taken_as_resolved": "0.75 eV"}}, "failed": {"barrier for electrons": "an error in a change of 0.83 eV, against a bar of 0.13 and 0.27 for predicting no change"}}, "warnings": "An alloy is one small ordered cell, the interfaces are undoped, and the atoms don't vibrate. Whether a layer could be grown, or would relax its strain, separate or take another structure, is untested. Each bulk layer keeps a centre of inversion, so a ferroelectric is calculated unpolarised. The superlattice's free planes can polarise. In five junctions with a titanate, barring their moves in the plane changed the r²SCAN line-up by up to 0.05 eV. Relaxed in the DFT code's r²SCAN, eleven alloys' lattice constants lay from 0.1% below to 0.8% above the interpolated ones, so an alloy's strains can be out by that much. Two B cations in equal amounts are in rock-salt order, whose gap may be far from a random alloy's. The layers share an AO plane at one interface and a BO₂ plane at the other, and the barriers are the mean of the two. Those planes leave no charge even where the cations' valences differ, so any electron gas is left out.", "definitions": "The barrier for electrons is the second layer's conduction edge less the first's, and that for holes is the first's valence edge less the second's. Of the four methods, the last is the result, and the only one that the check against measurements speaks of. The substrate only sets the lattice in the plane. Strain is positive under tension, against a lattice that in an alloy is interpolated linearly between calculated ones.", "barriers_from_the_first_layer_into_the_second_eV": {"r²SCAN": {"electrons": -1.675, "holes": 0.662}, "HSE06": {"electrons": -1.592, "holes": 0.841}, "dielectric-dependent hybrid": {"electrons": -1.564, "holes": 0.843}, "that hybrid with spin–orbit coupling": {"electrons": -1.083, "holes": 0.841}}, "calculated_alignment": "staggered (type II)", "layers": [{"material": "La₀.₅Bi₀.₅InO₃", "is_an_ordered_model_of_an_alloy": true, "strains_along_the_cell_vectors_in_the_plane_percent": [-2.96, -2.96], "principal_strains_in_the_plane_percent": [-2.96, -2.96], "strain_along_the_growth_percent": 3.86, "mean_bonds_A": {"In–O": 2.159}, "mean_B_O_B_angles_degrees": {"in the plane": 140.6, "across the plane": 145.2}, "electronic_permittivity_r2scan": 5.09, "share_of_exact_exchange": 0.196, "orbitals_of_the_edges_r2scan": {"valence": {"O 2s": 0.007, "O 2p": 0.818, "In 5p": 0.009, "In 4d": 0.005, "La 5d": 0.012, "Bi 6s": 0.141}, "conduction": {"O 2s": 0.11, "O 2p": 0.135, "In 5s": 0.101, "In 5p": 0.07, "La 5d": 0.131, "Bi 6p": 0.438}}, "gap_eV": {"r²SCAN": 3.639, "HSE06": 4.331, "dielectric-dependent hybrid": 4.642, "that hybrid with spin–orbit coupling": 4.017}, "structure_before_relaxing_A": {"symbols": ["O", "O", "O", "O", "O", "O", "O", "O", "O", "O", "O", "O", "In", "In", "In", "In", "La", "Bi", "La", "Bi"], "cell": [[5.643, 0.0, 0.0], [0.0, 5.643, 0.0], [0.0, 0.0, 8.373498]], "positions": [[1.269675, 1.551825, -0.209329], [4.091175, 1.269675, 0.209329], [1.551825, 4.373325, -0.209329], [4.373325, 4.091175, 0.209329], [0.282162, 0.0, 2.093374], [2.539338, 2.8215, 2.093374], [1.269675, 1.551825, 4.396077], [4.091175, 1.269675, 3.97742], [1.551825, 4.373325, 4.396077], [4.373325, 4.091175, 3.97742], [-0.282162, 0.0, 6.280123], [3.103662, 2.8215, 6.280123], [0.0, 0.0, 0.0], [2.8215, 2.8215, 0.0], [0.0, 0.0, 4.186749], [2.8215, 2.8215, 4.186749], [2.8215, 0.0, 2.093374], [0.0, 2.8215, 2.093374], [2.8215, 0.0, 6.280123], [0.0, 2.8215, 6.280123]]}, "structure_after_relaxing_A": {"symbols": ["O", "O", "O", "O", "O", "O", "O", "O", "O", "O", "O", "O", "In", "In", "In", "In", "La", "Bi", "La", "Bi"], "cell": [[5.643, 0.0, 0.0], [0.0, 5.643, 0.0], [0.0, 0.0, 8.541627]], "positions": [[1.07827, 1.735313, 7.941653], [3.850655, 1.055717, 0.422632], [1.792345, 4.587283, 8.118994], [4.56473, 3.907687, 0.599974], [0.579454, 0.207183, 2.135407], [2.120999, 3.005043, 2.135407], [1.07827, 1.735313, 4.870787], [3.850655, 1.055717, 3.848181], [1.792345, 4.587283, 4.693446], [4.56473, 3.907687, 3.670839], [5.063546, -0.207183, 6.40622], [3.522001, 2.637957, 6.40622], [0.0, 0.0, -0.0], [2.8215, 2.8215, -0.0], [0.0, 0.0, 4.270813], [2.8215, 2.8215, 4.270813], [2.884794, -0.242934, 2.135407], [-0.078966, 2.609679, 2.135407], [2.758206, 0.242934, 6.40622], [0.078966, 3.033321, 6.40622]]}}, {"material": "KTaO₃", "is_an_ordered_model_of_an_alloy": false, "strains_along_the_cell_vectors_in_the_plane_percent": [0.0, 0.0], "principal_strains_in_the_plane_percent": [0.0, 0.0], "strain_along_the_growth_percent": -0.0, "mean_bonds_A": {"Ta–O": 1.995}, "mean_B_O_B_angles_degrees": {"in the plane": 180.0, "across the plane": 180.0}, "electronic_permittivity_r2scan": 4.91, "share_of_exact_exchange": 0.204, "orbitals_of_the_edges_r2scan": {"valence": {"O 2p": 1.0}, "conduction": {"Ta 5d": 1.0}}, "gap_eV": {"r²SCAN": 2.626, "HSE06": 3.579, "dielectric-dependent hybrid": 3.922, "that hybrid with spin–orbit coupling": 3.775}, "structure_before_relaxing_A": {"symbols": ["O", "O", "O", "O", "O", "O", "O", "O", "O", "O", "O", "O", "Ta", "Ta", "Ta", "Ta", "K", "K", "K", "K"], "cell": [[5.643, 0.0, 0.0], [0.0, 5.643, 0.0], [0.0, 0.0, 7.98]], "positions": [[1.269675, 1.551825, -0.19951], [4.091175, 1.269675, 0.19951], [1.551825, 4.373325, -0.19951], [4.373325, 4.091175, 0.19951], [0.282136, 0.0, 1.995], [2.539364, 2.8215, 1.995], [1.269675, 1.551825, 4.18951], [4.091175, 1.269675, 3.79049], [1.551825, 4.373325, 4.18951], [4.373325, 4.091175, 3.79049], [-0.282136, 0.0, 5.985], [3.103636, 2.8215, 5.985], [0.0, 0.0, 0.0], [2.8215, 2.8215, 0.0], [0.0, 0.0, 3.99], [2.8215, 2.8215, 3.99], [2.8215, 0.0, 1.995], [0.0, 2.8215, 1.995], [2.8215, 0.0, 5.985], [0.0, 2.8215, 5.985]]}, "structure_after_relaxing_A": {"symbols": ["O", "O", "O", "O", "O", "O", "O", "O", "O", "O", "O", "O", "Ta", "Ta", "Ta", "Ta", "K", "K", "K", "K"], "cell": [[5.643, 0.0, 0.0], [0.0, 5.643, 0.0], [0.0, 0.0, 7.979833]], "positions": [[1.410542, 1.410984, 7.979311], [4.232042, 1.410516, 0.000522], [1.410958, 4.232484, 7.979311], [4.232458, 4.232016, 0.000522], [0.000791, -5.2e-05, 1.994958], [2.820709, 2.821448, 1.994958], [1.410542, 1.410984, 3.990439], [4.232042, 1.410516, 3.989395], [1.410958, 4.232484, 3.990439], [4.232458, 4.232016, 3.989395], [5.642209, 5.2e-05, 5.984875], [2.822291, 2.821552, 5.984875], [0.0, -0.0, 0.0], [2.8215, 2.8215, 0.0], [0.0, -0.0, 3.989917], [2.8215, 2.8215, 3.989917], [2.821659, -0.000217, 1.994958], [-0.000159, 2.821283, 1.994958], [2.821341, 0.000217, 5.984875], [0.000159, 2.821717, 5.984875]]}}], "superlattice": {"thicknesses_A": {"KTaO₃": 21.9, "La₀.₅Bi₀.₅InO₃": 27.8}, "atoms_held": [1, 3, 6, 8, 11, 14, 17, 20, 23, 26, 29, 31, 34, 36, 39, 42, 45, 48, 51, 53, 56, 59, 63, 66, 70, 73, 76, 79, 82, 85, 89, 92, 95, 98, 102, 105, 108, 111, 115, 118], "structure_before_relaxing_A": {"symbols": ["O", "O", "O", "O", "O", "O", "O", "O", "O", "O", "O", "O", "O", "O", "O", "O", "O", "O", "O", "O", "O", "O", "O", "O", "O", "O", "O", "O", "O", "O", "O", "O", "O", "Ta", "Ta", "Ta", "Ta", "Ta", "Ta", "Ta", "Ta", "Ta", "Ta", "Ta", "K", "K", "K", "K", "K", "K", "K", "K", "K", "K", "K", "O", "O", "O", "O", "O", "O", "O", "O", "O", "O", "O", "O", "O", "O", "O", "O", "O", "O", "O", "O", "O", "O", "O", "O", "O", "O", "O", "O", "O", "O", "O", "O", "O", "O", "O", "O", "O", "O", "O", "In", "In", "In", "In", "In", "In", "In", "In", "In", "In", "In", "In", "In", "La", "La", "La", "Bi", "Bi", "Bi", "La", "La", "La", "La", "Bi", "Bi", "Bi"], "cell": [[5.643, 0.0, 0.0], [0.0, 5.643, 0.0], [0.0, 0.0, 49.704829]], "positions": [[1.410542, 1.410984, 49.704306], [1.410542, 1.410984, 7.979311], [1.410542, 1.410984, 15.959144], [4.232042, 1.410516, 7.980355], [4.232042, 1.410516, 15.960188], [1.410958, 4.232484, 49.704306], [1.410958, 4.232484, 7.979311], [1.410958, 4.232484, 15.959144], [4.232458, 4.232016, 7.980355], [4.232458, 4.232016, 15.960188], [0.000791, 5.642948, 1.994958], [0.000791, 5.642948, 9.974791], [0.000791, 5.642948, 17.954624], [2.820709, 2.821448, 1.994958], [2.820709, 2.821448, 9.974791], [2.820709, 2.821448, 17.954624], [1.410542, 1.410984, 3.990439], [1.410542, 1.410984, 11.970272], [1.410542, 1.410984, 19.950105], [4.232042, 1.410516, 3.989395], [4.232042, 1.410516, 11.969228], [4.232042, 1.410516, 19.949061], [1.410958, 4.232484, 3.990439], [1.410958, 4.232484, 11.970272], [1.410958, 4.232484, 19.950105], [4.232458, 4.232016, 3.989395], [4.232458, 4.232016, 11.969228], [4.232458, 4.232016, 19.949061], [5.642209, 5.2e-05, 5.984875], [5.642209, 5.2e-05, 13.964708], [2.822291, 2.821552, 5.984875], [2.822291, 2.821552, 13.964708], [2.822291, 2.821552, 21.944541], [-0.0, -0.0, -0.0], [-0.0, -0.0, 7.979833], [-0.0, -0.0, 15.959666], [2.8215, 2.8215, 7.979833], [2.8215, 2.8215, 15.959666], [-0.0, -0.0, 3.989917], [-0.0, -0.0, 11.96975], [-0.0, -0.0, 19.949583], [2.8215, 2.8215, 3.989917], [2.8215, 2.8215, 11.96975], [2.8215, 2.8215, 19.949583], [2.821659, 5.642783, 1.994958], [2.821659, 5.642783, 9.974791], [2.821659, 5.642783, 17.954624], [5.642841, 2.821283, 1.994958], [5.642841, 2.821283, 9.974791], [5.642841, 2.821283, 17.954624], [2.821341, 0.000217, 5.984875], [2.821341, 0.000217, 13.964708], [0.000159, 2.821717, 5.984875], [0.000159, 2.821717, 13.964708], [0.000159, 2.821717, 21.944541], [1.07827, 1.735313, 23.479974], [1.07827, 1.735313, 32.021601], [1.07827, 1.735313, 40.563228], [3.850655, 1.055717, 24.50258], [3.850655, 1.055717, 33.044207], [3.850655, 1.055717, 41.585834], [3.850655, 1.055717, 0.422632], [1.792345, 4.587283, 23.657315], [1.792345, 4.587283, 32.198942], [1.792345, 4.587283, 40.740569], [4.56473, 3.907687, 24.679922], [4.56473, 3.907687, 33.221549], [4.56473, 3.907687, 41.763176], [4.56473, 3.907687, 0.599974], [0.579454, 0.207183, 26.215355], [0.579454, 0.207183, 34.756982], [0.579454, 0.207183, 43.298609], [2.120999, 3.005043, 26.215355], [2.120999, 3.005043, 34.756982], [2.120999, 3.005043, 43.298609], [1.07827, 1.735313, 28.950735], [1.07827, 1.735313, 37.492362], [1.07827, 1.735313, 46.033989], [3.850655, 1.055717, 27.928129], [3.850655, 1.055717, 36.469756], [3.850655, 1.055717, 45.011383], [1.792345, 4.587283, 28.773394], [1.792345, 4.587283, 37.315021], [1.792345, 4.587283, 45.856648], [4.56473, 3.907687, 27.750787], [4.56473, 3.907687, 36.292414], [4.56473, 3.907687, 44.834041], [5.063546, 5.435817, 21.944541], [5.063546, 5.435817, 30.486168], [5.063546, 5.435817, 39.027795], [5.063546, 5.435817, 47.569422], [3.522001, 2.637957, 30.486168], [3.522001, 2.637957, 39.027795], [3.522001, 2.637957, 47.569422], [-0.0, -0.0, 24.079948], [-0.0, -0.0, 32.621575], [-0.0, -0.0, 41.163202], [2.8215, 2.8215, 24.079948], [2.8215, 2.8215, 32.621575], [2.8215, 2.8215, 41.163202], [2.8215, 2.8215, 0.0], [-0.0, -0.0, 28.350761], [-0.0, -0.0, 36.892388], [-0.0, -0.0, 45.434015], [2.8215, 2.8215, 28.350761], [2.8215, 2.8215, 36.892388], [2.8215, 2.8215, 45.434015], [2.884794, 5.400066, 26.215355], [2.884794, 5.400066, 34.756982], [2.884794, 5.400066, 43.298609], [5.564034, 2.609679, 26.215355], [5.564034, 2.609679, 34.756982], [5.564034, 2.609679, 43.298609], [2.758206, 0.242934, 21.944541], [2.758206, 0.242934, 30.486168], [2.758206, 0.242934, 39.027795], [2.758206, 0.242934, 47.569422], [0.078966, 3.033321, 30.486168], [0.078966, 3.033321, 39.027795], [0.078966, 3.033321, 47.569422]]}, "structure_after_relaxing_A": {"symbols": ["O", "O", "O", "O", "O", "O", "O", "O", "O", "O", "O", "O", "O", "O", "O", "O", "O", "O", "O", "O", "O", "O", "O", "O", "O", "O", "O", "O", "O", "O", "O", "O", "O", "Ta", "Ta", "Ta", "Ta", "Ta", "Ta", "Ta", "Ta", "Ta", "Ta", "Ta", "K", "K", "K", "K", "K", "K", "K", "K", "K", "K", "K", "O", "O", "O", "O", "O", "O", "O", "O", "O", "O", "O", "O", "O", "O", "O", "O", "O", "O", "O", "O", "O", "O", "O", "O", "O", "O", "O", "O", "O", "O", "O", "O", "O", "O", "O", "O", "O", "O", "O", "In", "In", "In", "In", "In", "In", "In", "In", "In", "In", "In", "In", "In", "La", "La", "La", "Bi", "Bi", "Bi", "La", "La", "La", "La", "Bi", "Bi", "Bi"], "cell": [[5.643, 0.0, 0.0], [0.0, 5.643, 0.0], [0.0, 0.0, 49.704829]], "positions": [[1.120302, 1.547938, 49.20094], [1.410542, 1.410984, 7.979311], [1.40184, 1.41656, 15.933887], [4.232042, 1.410516, 7.980355], [4.226238, 1.419322, 15.977919], [1.601785, 4.53726, 49.246109], [1.410958, 4.232484, 7.979311], [1.402843, 4.238455, 15.937774], [4.232458, 4.232016, 7.980355], [4.222983, 4.238697, 15.980385], [0.108261, 5.65867, 1.919566], [0.000791, 5.642948, 9.974791], [0.056064, 5.653595, 17.950531], [2.7321, 2.816379, 2.064546], [2.820709, 2.821448, 9.974791], [2.728678, 2.821543, 17.946563], [1.408531, 1.386815, 4.026469], [1.410542, 1.410984, 11.970272], [1.403902, 1.408579, 20.108763], [4.242319, 1.392796, 3.966352], [4.232042, 1.410516, 11.969228], [4.180052, 1.387768, 19.844044], [1.397612, 4.228759, 4.022067], [1.410958, 4.232484, 11.970272], [1.45825, 4.314719, 20.102718], [4.24342, 4.232953, 3.960029], [4.232458, 4.232016, 11.969228], [4.232147, 4.233553, 19.817123], [5.628892, -0.00619, 5.980321], [5.642209, 5.2e-05, 13.964708], [2.833667, 2.818989, 5.997735], [2.822291, 2.821552, 13.964708], [3.059527, 2.77514, 21.853223], [-0.0659, 0.003685, -0.0132], [0.0, 0.0, 7.979833], [0.000496, 0.008032, 15.95916], [2.8215, 2.8215, 7.979833], [2.811443, 2.829219, 15.955881], [0.020161, -0.017916, 4.020052], [0.0, 0.0, 11.96975], [-0.055173, 0.075452, 19.962495], [2.830091, 2.801718, 3.963558], [2.8215, 2.8215, 11.96975], [2.825417, 2.918725, 19.953844], [2.817099, 5.608088, 2.023024], [2.821659, 5.642783, 9.974791], [2.801489, 5.670795, 17.919883], [5.650219, 2.784199, 2.037058], [5.642841, 2.821283, 9.974791], [5.633374, 2.840653, 17.930853], [2.827735, -0.006216, 5.989519], [2.821341, 0.000217, 13.964708], [0.001058, 2.815868, 5.990034], [0.000159, 2.821717, 13.964708], [0.020531, 2.933547, 22.024299], [1.295357, 1.52766, 23.616225], [1.07827, 1.735313, 32.021601], [1.07858, 1.736368, 40.554829], [3.923156, 1.001262, 24.350635], [3.850655, 1.055717, 33.044207], [3.85013, 1.063304, 41.591004], [3.999469, 1.047615, -0.038961], [1.870018, 4.564726, 23.776583], [1.792345, 4.587283, 32.198942], [1.789145, 4.588306, 40.735167], [4.587414, 3.879719, 24.680601], [4.56473, 3.907687, 33.221549], [4.557725, 3.915523, 41.772915], [4.640295, 3.940716, -0.019853], [0.600667, 0.170204, 26.273872], [0.579454, 0.207183, 34.756982], [0.575537, 0.212026, 43.270784], [2.1558, 2.997732, 26.257504], [2.120999, 3.005043, 34.756982], [2.110893, 3.006089, 43.276506], [1.095678, 1.727288, 28.957505], [1.07827, 1.735313, 37.492362], [1.090018, 1.714397, 46.037704], [3.868076, 1.04611, 27.90708], [3.850655, 1.055717, 36.469756], [3.836306, 1.038444, 45.048302], [1.80459, 4.568007, 28.807269], [1.792345, 4.587283, 37.315021], [1.800328, 4.61063, 45.788528], [4.595515, 3.887051, 27.751612], [4.56473, 3.907687, 36.292414], [4.565815, 3.904326, 44.86136], [5.291388, 5.600129, 21.875316], [5.06619, 5.434533, 30.491461], [5.063546, 5.435817, 39.027795], [5.178262, 5.426541, 47.568593], [3.537084, 2.630195, 30.492625], [3.522001, 2.637957, 39.027795], [3.412871, 2.71149, 47.505823], [0.077061, -0.05113, 24.139318], [0.0, 0.0, 32.621575], [-0.003531, 0.00503, 41.153878], [2.83368, 2.785755, 24.123839], [2.8215, 2.8215, 32.621575], [2.81978, 2.824142, 41.153756], [2.819415, 2.848898, -0.039334], [0.013416, -0.012698, 28.369837], [0.0, 0.0, 36.892388], [0.017615, 0.021233, 45.390829], [2.849594, 2.815405, 28.367303], [2.8215, 2.8215, 36.892388], [2.774665, 2.816221, 45.400134], [2.911295, 5.403809, 26.179992], [2.884794, 5.400066, 34.756982], [2.88142, 5.403617, 43.302277], [5.611687, 2.598537, 26.229329], [5.564034, 2.609679, 34.756982], [5.553023, 2.624666, 43.302745], [2.760455, 0.223127, 22.119621], [2.764339, 0.240965, 30.492778], [2.758206, 0.242934, 39.027795], [2.740864, 0.244029, 47.505125], [0.096528, 3.031809, 30.48252], [0.078966, 3.033321, 39.027795], [-0.052477, 3.09073, 47.634759]]}}, "run_times": ["r²SCAN relaxation of a strained layer in the DFT code, 4 runs (20 atoms): 20 to 51 s each on 16 vCPUs (AMD EPYC, Intel Xeon).", "r²SCAN bands and permittivity of a strained layer in the DFT code, 2 runs (20 atoms): 50 to 78 s each on 16 vCPUs (AMD EPYC).", "r²SCAN, HSE06, dielectric-dependent hybrid and spin–orbit levels of a strained layer in the DFT code, 2 runs (20 atoms): 105 to 145 s each on 16 vCPUs (AMD EPYC).", "r²SCAN relaxation of the superlattice (120 atoms): 717 s on 16 vCPUs (Intel Xeon)."]}